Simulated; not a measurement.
{"formula": "MnAgAu2", "space_group": "Fm-3m", "property": "magnetic ground state among collinear orders", "method": {"name": "r²SCAN", "program": "dft", "known_error": "On metals of V to Ni other than oxides and halides in our tests, it told rightly whether a magnet has a net moment or is an antiferromagnet in 82 of 96, made strong magnets' net moments 14% too large on average, and gave moments to 13 of 22 that have no magnetic order. Its competing phases and elements may have used any of our builds. Put on one zero, their energies agreed within 0.13 meV per atom in nine of ten, but about one magnetic run in fifty ended in another state."}, "notes": ["The moments are spins alone, and a site's is that within a sphere whose radius is about 0.4 of its atom's shortest bond.", "The values with spin–orbit coupling rest on a further run, with no atom moved and the spins started along c. All the others leave it out.", "Plain r²SCAN's moments in the antiferromagnetic metals that we tested were about right where the measured ones are large, but 1 to 2 μB too high where those are about 2 μB or less. Plain r²SCAN also gives moments, small or large, to many metals that have no magnetic order."], "caution": "Some of these results are doubtful; see the notes after them.", "values": {"magnetic_order": "antiferromagnetic", "kind_of_order_is_decided_in_this_method": true, "net_moment_μB_per_formula_unit": 0.0, "site_moments_μB": {"Mn": [4.3, -4.3]}, "with_spin_orbit": {"sizes_of_spin_moments_μB": {"Mn": 4.3}}, "without_it_on_the_same_k_points": {"sizes_of_spin_moments_μB": {"Mn": 4.31}}, "list_of_orders": [{"order": "the ground state's order (spins opposed in half of the Mn–Mn pairs at 4.59 Å and all at 6.48 Å)", "energy_meV_per_magnetic_atom": -13.6}, {"order": "spins opposed in 2/3 of the Mn–Mn pairs at 4.59 Å and 1/3 at 6.48 Å", "energy_meV_per_magnetic_atom": -9.0}, {"order": "parallel spins", "energy_meV_per_magnetic_atom": 0}, {"order": "spins opposed in 2/3 of the Mn–Mn pairs at 4.59 Å and none at 6.48 Å", "energy_meV_per_magnetic_atom": 41}]}, "structure": {"cell": {"a": 6.487}, "sites": [["Mn", "4a", 0, 0, 0], ["Ag", "4b", 0.5, 0.5, 0.5], ["Au", "8c", 0.25, 0.25, 0.25]], "relaxed_in": "r²SCAN", "starting_structure": "a calculated one from the Alexandria database"}, "ground_state": {"method": "r²SCAN", "program": "dft", "energy_above_hull_meV_per_atom": 58}, "notes_on_the_results": {"notes": ["By their coarse meshes of k-points, the list's energies can be several meV off.", "Spins are opposed in half of the Mn–Mn pairs at 4.59 Å and in all at 6.49 Å. The spins form alternating (111) layers, 3.7 Å apart.", "This is the lowest state found from four collinear starts. The list's distances and energies, per Mn, are from rougher runs with fewer k-points, on the structure relaxed from parallel spins. With the two compared states relaxed and with the full k-points, this state lies 8.1 meV per Mn below parallel spins.", "By our own fit to the orders' energies, the couplings compete. So a non-collinear order, which this search leaves out, is likely to be lower.", "In its magnetic order, a distortion strains the crystal by up to 0.2%, which is averaged out in the structure that is given."]}}